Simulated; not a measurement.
{"formula": "SnSe", "space_group": "Pnma", "property": "point defect", "of": {"defect": "interstitial Sn"}, "method": {"name": "HSE06 supercell at one k-point, with the atoms held where r²SCAN+rVV10 left them after a search in PBEsol, and corrected for its size", "program": "VASP 6.6.1, with our DFT code for the band gap and the permittivities, and pydefect 0.10.1 for the correction"}, "notes": ["Charges from +4 to 0 were calculated, in a supercell of 48 atoms whose images lie 10.0 Å apart. There, at one mean-value k-point, away from Γ, VASP relaxed 22 defect structures with PBEsol, and then, with r²SCAN+rVV10, the best at each charge that the defect held. A relaxation stops, often at its first step in the second functional, once it is predicted to gain under 4 meV more in the first or 8 meV in the second, and that gain is counted. One that runs out of steps may have up to 50 meV left. The size correction (after Kumagai and Oba) uses a static permittivity of 26 to 37 by axis.", "Each charge's spin was chosen at a k-point that splits degenerate levels, and in PBEsol unless another came close there, so a higher one may be the true one. Only the nearest neighbours are listed, so longer bonds may be left out."], "caution": "Some of these results are doubtful; see the notes after them.", "values": {"host_band_gap_eV": 1.04, "stable_charges": null, "transition_levels": [{"charges": "+4/+2", "above_valence_band_eV": null, "below_conduction_band_eV": null}, {"charges": "+2/+1", "above_valence_band_eV": null, "below_conduction_band_eV": null}, {"charges": "+1/0", "above_valence_band_eV": null, "below_conduction_band_eV": null}]}, "structure": {"cell": {"a": 11.528, "b": 4.121, "c": 4.577}, "sites": [["Sn", "4c", 0.1179, 0.25, 0.1162], ["Se", "4c", 0.3536, 0.25, 0.0145]], "relaxed_in": "r²SCAN+rVV10", "starting_structure": "a calculated one from the Open Quantum Materials Database"}, "ground_state": {"method": "r²SCAN+rVV10", "program": "our DFT code", "energy_above_hull_meV_per_atom": 0, "magnetic_order": "none"}, "notes_on_the_results": {"notes": ["VASP then ran HSE06 on four of the defect's structures and on the perfect cell, with the atoms held. Those are the states that were stable in r²SCAN or might become so, and the hybrid hasn't tested any other charge. The valence-band top is the perfect cell's highest level, moved by r²SCAN's step from its k-point to the true top, and the gap of 1.0 eV is HSE06's by our DFT code. These values leave out spin–orbit coupling, which narrows the ground state's gap by 0.03 eV.", "The study in r²SCAN has these doubts. At a charge of +2 the search missed a lower structure, that of the next charge, so its energy and levels aren't settled. That charge may be the lowest in mid-gap, so the energy there isn't settled. The hybrid ran only on its structures, so a level beside a charge of +2 isn't settled here either.", "A carrier is widely spread in the hybrid. In so small a cell its exchange with itself and the size correction then make its level too deep, so that isn't settled.", "As the Fermi level rises through the gap, the defect's charge seems to go from +4 to +2, then +1, then 0. (+4/+2) isn't settled, and came out 0.09 eV above the valence-band top and 0.96 eV below the conduction-band bottom. It takes more than one electron at once, and there the charge +3 lies at most 0.09 eV higher (which is what a free hole adds to the charge of +2), so the size of any negative U isn't known. (+2/+1) isn't settled, and came out 0.72 eV above the valence-band top and 0.32 eV below the conduction-band bottom. (+1/0) isn't settled, and came out 0.89 eV above the valence-band top and 0.16 eV below the conduction-band bottom. No negative state was found to be stable in the gap.", "Counting from the valence-band top, the study from r²SCAN+rVV10's energies, in the same gap, has (+2/+1) at 0.71 eV; (+1/0) at 0.90 eV. Not all of that study's levels are settled.", "At a charge of +2, it has 3 Se at 2.65 to 3.07 Å and 3 Sn at 2.91 to 3.16 Å, and 2 Sn atoms have moved 0.6 to 0.7 Å away from it. At a charge of +1, with one unpaired electron and 41% of the atoms' spin on three Sn, it has 3 Se at 2.72 to 2.75 Å and 2 Sn at 2.87 to 2.99 Å, and one Sn atom has moved 0.9 Å away from it. At a charge of 0, it has 4 Se at 2.70 to 3.20 Å and 2 Sn at 2.92 to 2.99 Å, and 2 Sn atoms have moved 0.7 to 0.8 Å away from it. At a charge of +4, it has 3 Se at 2.57 to 2.72 Å and 1 Sn at 2.84 Å, and one Sn atom has moved 1.3 Å away from it.", "At a charge of +1 a carrier has a wide orbital, which in so small a cell gains up to 0.10 eV too much by exchange with itself, so it may be bound that much less.", "No run was made at a negative charge, since the search stops where PBEsol shows no level of the defect's own for more electrons, so such a state isn't ruled out. That near the valence-band top, and at so high a charge, (+4/+2) may not lie in the gap at all, given the error of the correction for the cell's size.", "The remaining notes are on the crystal's structure and ground state.", "The crystal's relaxation began in space group Pmc2_1 with 8 atoms in the primitive cell, and ended within 0.03 Å of the higher symmetry of space group Pnma.", "At its size, the gap in r²SCAN+rVV10 is typically 20 to 40% too narrow, by our tests, and can be under half the real one."], "on_the_method": {"known_error": "This sort of defect wasn't checked systematically, but donors' levels deeper than 0.1 eV were 0.3 eV from measured ones on average, and anion vacancies' 0.5 eV."}}, "run_times": {"this_property": ["Our DFT code, r²SCAN single point, 2 runs (8 atoms): 8 s (48 k-points) and 13 s (192 k-points) on 4 vCPUs (AMD EPYC).", "Our DFT code, r²SCAN single point with band energies, 3 runs (8 atoms, 48 k-points): from 11 s (bands at 27 k-points) to 17 s (bands at 50 k-points) on 4 vCPUs (AMD EPYC), summing to 45 s.", "Our DFT code, HSE06 single point with band energies (8 atoms, 72 k-points, bands at 5 k-points): 94 s on 16 vCPUs (AMD EPYC).", "Our DFT code, r²SCAN single point with band energies (8 atoms, 96 k-points, bands at 4 k-points): 16 s on 4 vCPUs (Intel Xeon).", "Our DFT code, r²SCAN DFPT Γ-point phonons, permittivity and Born charges with their ground state (8 atoms, 100 k-points, 440-point k-mesh for the density and further k-points of its own for the field's response): 2.2 min on 16 vCPUs (AMD EPYC).", "pydefect, finite-size charge corrections, 23 runs: 2 to 3 s each on 4 vCPUs, summing to 61 s.", "Its runs, timed or not, include those on the perfect crystal, and the semilocal search for the defect's structures."]}}